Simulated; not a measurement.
{"formula": "LiSeF5", "space_group": "Cc", "property": "point defect", "of": {"defect": "interstitial F"}, "method": {"name": "r²SCAN supercell at one k-point, searched from several starting structures in PBEsol, corrected for its size, and set against HSE06's band edges", "program": "VASP 6.6.1, with our DFT code for the band edges and the permittivity, and pydefect 0.10.1 for the correction"}, "notes": ["Charges from +1 to −1 were calculated, in a supercell of 70 atoms whose images lie 9.8 Å apart. There, at one mean-value k-point, away from Γ, VASP relaxed nine defect structures with PBEsol, and then, with r²SCAN, the best at each charge that the defect held. A relaxation stops, often at its first step in the second functional, once it is predicted to gain under 4 meV more in the first or 8 meV in the second, and that gain is counted. One that runs out of steps may have up to 50 meV left. The size correction (after Kumagai and Oba) uses a static permittivity of 3.4 to 6.6 by axis.", "Only its likeliest places were calculated, so a lower one may have been missed. Only the nearest neighbours are listed, so longer bonds may be left out.", "The remaining notes are on the crystal's structure and ground state.", "The gap of a halide in r²SCAN is typically 25 to 35% too narrow, by our tests."], "caution": "Some of these results are doubtful; see the notes after them.", "structure": {"cell": {"a": 8.837, "b": 6.774, "c": 7.077, "beta": 112.14}, "sites": [["Li", "4a", 0, 0.156, 0], ["Se", "4a", 0.224, 0.2759, 0.724], ["F", "4a", 0.0928, 0.3332, 0.8723], ["F", "4a", 0.1459, 0.0149, 0.6926], ["F", "4a", 0.3274, 0.4807, 0.3039], ["F", "4a", 0.3883, 0.2027, 0.6329], ["F", "4a", 0.3586, 0.1935, 0.9544]], "relaxed_in": "r²SCAN", "starting_structure": "a calculated one from the Alexandria database"}, "values": {"stable_charges": null, "transition_levels": null, "formation_energy_with_fermi_level_at_valence_band_top_eV": null, "formation_energy_with_fermi_level_in_mid_gap_eV": null}, "ground_state": {"method": "r²SCAN", "program": "our DFT code", "energy_above_hull_meV_per_atom": 14, "magnetic_order": "none"}, "notes_on_the_results": {"notes": ["The band edges are HSE06's, by our DFT code, 7.2 eV apart. Aligned by the mean electrostatic potential, HSE06's valence-band top lies 0.70 eV below r²SCAN's, and its conduction-band bottom 0.48 eV above r²SCAN's, whose gap is 5.97 eV with the supercell's settings. Unless it is said below, a deep level stays put while those edges move, so its depth changes by that edge's shift.", "The defect's levels aren't settled, since at a charge of +1 the whole cell rearranged. Started from the same rearrangement, the perfect supercell gains nothing that matters in PBEsol, so the rearrangement is the defect's own, and reaches too far for this cell.", "The study goes on without counting those runs of the defect, so none of the numbers below is settled. As the Fermi level rises through the gap, the defect's charge goes from 0 to −1. (0/−1) lies 4.04 eV above the valence-band top and 3.12 eV below the conduction-band bottom: its hole traps itself on and around one Se (one with 6 F neighbours). That comes from the closed shell's own orbital, counted from the band edge, which avoids the self-interaction that spreads such a carrier. This level moves with that edge, so HSE06's shift is no part of its depth. In our tests a carrier that spreads this far over its neighbours came out 0.2 to 0.3 eV too deep in a cell of the usual size. A missing state could only deepen the acceptor level.", "At a charge of −1, it has 1 Se at 1.81 Å, and 5 F atoms have moved 0.6 to 0.7 Å off their sites. At a charge of 0 the defect has the trapped hole. 28% of its orbital is on one Se, with 71% in all on six F nearby. The Se's 6 bonds to F, of 1.81 to 2.05 Å, shorten by between 0.03 and 0.20 Å.", "Formation energy, not settled: 0.08 eV with the Fermi level in mid-gap (0.08 eV at the valence-band top and −3.04 eV at the conduction-band bottom), under the conditions of growth that favour the defect most, with a chemical potential, counted from the element at 0 K, of −1.66 eV for F, in equilibrium with solid SeF₄ from the Materials Project and solid SeF₆ (structure by analogy). Under the conditions that favour it least, it costs 0.60 eV more. Where the energy is below zero, the defect would form until it had moved the Fermi level. These energies put the crystal 14 meV per atom above its competing phases of other formulas, which is within the functional's error, so it is taken as level with them, which narrows the chemical potentials' range or fixes them.", "At a charge of 0 the defect can capture an electron from the conduction-band bottom, which frees 3.12 eV. Its luminescence isn't settled, since its levels aren't, so these numbers are only for information. The atoms then move, by 8.0 amu^½ Å in mass-weighted distance, and give 1.80 eV to phonons, so the emission peaks at 1.32 eV. Of that relaxation, 0.55 eV is the correction for the cell's size, mostly for the ions' polarisation beyond it. The motion and its forces are only those within the cell. By the forces that set off that motion, the phonons' mean energy is 72 meV, and so the Huang–Rhys factor is 25. That makes the band 0.85 eV wide at half its height in the cold, and 0.90 eV at 300 K. The two states' parabolas cross 0.24 eV up, which is the classical barrier to capture without light. Any error in HSE06's gap passes into these energies.", "At a charge of +1 and −1 at least one starting structure didn't settle, or rearranged the whole cell, and is left out.", "These further numbers aren't settled. Another state at a charge of +1 isn't counted, since the whole cell rearranged. If it is counted, then by r²SCAN's own states, at +1, 0 and −1, without the trapped one, (+1/0) lies 2.44 eV above the valence-band top.", "The remaining notes are on the crystal's structure and ground state.", "The crystal's relaxation moved far from the starting structure."], "on_the_method": {"known_error": "This sort of defect wasn't checked systematically, but donors' levels deeper than 0.1 eV were 0.4 eV from measured ones on average, and anion vacancies' 0.6 eV; formation energies were 0.5 eV off for Schottky and Frenkel pairs, nearly all in halides, and a like calculation of neutral oxygen vacancies was 0.8 eV off."}}, "run_times": {"this_property": ["Our DFT code, r²SCAN single point (14 atoms, 48 k-points): 17 s on 4 vCPUs (Intel Xeon).", "Our DFT code, HSE06 single point with band energies (14 atoms, 30 k-points, bands at 4 k-points): 98 s on 16 vCPUs (Intel Xeon).", "Our DFT code, r²SCAN single point with band energies (14 atoms, 128 k-points, bands at 4 k-points): 28 s on 4 vCPUs (Intel Xeon).", "Our DFT code, r²SCAN DFPT Γ-point phonons, permittivity and Born charges with their ground state (14 atoms, 48 k-points, further k-points of its own for the field's response): 36 s on 16 vCPUs (Intel Xeon).", "pydefect, finite-size charge corrections, 15 runs: 1 to 4 s each on 4 vCPUs (AMD EPYC), summing to 41 s.", "Its runs, timed or not, include those on the perfect crystal, and any on an element, but not those behind its hull of competing phases."]}}